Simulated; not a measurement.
{"formula": "PbAlO(BO3)", "space_group": "Pnma", "property": "relaxed structure and ground state", "method": {"name": "revPBE+D3", "program": "dft", "in_general": "The crystal is relaxed with density functional theory in a plane-wave PAW code, using revPBE+D3, with spin. That is revPBE, a GGA functional, with the D3(BJ) correction for dispersion forces. DFT starts from a learned potential's guess (PET-MAD or PET-OMat) where that lies near the starting structure, and from the starting structure too where the guess goes far. A few collinear magnetic orders are tried wherever a moment survives, and the relaxation keeps the starting symmetry unless such an order lowers it. All this is at 0 K, for perfectly ordered crystals, without zero-point energy, spin–orbit coupling or a Hubbard U.", "caveats": ["Spin–orbit coupling, which is left out, may narrow this gap. In our tests on 186 insulators with lead, pooled over methods from PBE and r²SCAN to hybrids and G₀W₀, it took 0.3 eV off the gap in the median, and up to 1.4."]}, "values": {"volume_Å3_per_atom": 11.57, "density_g_per_cm3": 6.33, "formation_energy_eV_per_atom": -2.269, "band_gap_eV": 2.87, "least_direct_gap_eV": 2.99, "magnetic_order": "none"}, "structure": {"cell": {"a": 6.843, "b": 5.774, "c": 8.2}, "sites": [["Pb", "4c", 0.0473, 0.25, 0.3616], ["Al", "4a", 0, 0, 0], ["B", "4c", 0.2718, 0.25, 0.7572], ["O", "4c", 0.1712, 0.25, 0.9041], ["O", "4c", 0.3958, 0.25, 0.392], ["O", "8d", 0.1758, 0.5427, 0.1838]], "relaxed_in": "revPBE+D3", "starting_structure": "a measured one from the Crystallography Open Database", "before_relaxation": {"space_group": "Pnma", "cell": {"a": 6.921, "b": 5.713, "c": 8.021}, "sites": [["Pb", "4c", 0.0623, 0.25, 0.3619], ["Al", "4a", 0, 0, 0], ["B", "4c", 0.2701, 0.25, 0.7585], ["O", "4c", 0.1669, 0.25, 0.9039], ["O", "4c", 0.4002, 0.25, 0.3885], ["O", "8d", 0.1722, 0.5436, 0.1844]]}}, "measured": ["Measured at an unlisted temperature: a = 6.921 Å, b = 5.713 Å and c = 8.021 Å (Park et al., Solid State Sciences 5, 565, 2003; COD 1533961). The relaxed volume is 2.2% larger. In the measured cell, the relaxed fractional coordinates put every atom within 0.11 Å of its measured place."], "notes_on_the_results": {"notes": ["Relaxed PbAlO(BO₃): space group Pnma, 28 atoms in the primitive cell, 11.57 Å³ per atom, 6.33 g/cm³", "Neighbours: Pb has 4 O (1 at 2.32 and 3 at 2.40 Å) [PbO₄, all to one side, with angles of 68, 72, 90 and 122°]. Al has 6 O (2 at 1.84, 2 at 1.94 and 2 at 2.02 Å) [AlO₆ octahedron, angles 81 to 99°]. B has 3 O at 1.39 Å. O1 has 1 B at 1.39 Å and 2 Al at 2.02 Å. O2 has 2 Al at 1.84 Å (104° apart) and 2 Pb at 2.32 and 2.40 Å. O3 has 1 B at 1.39 Å, 1 Al at 1.94 Å (B–O–Al 127°) and 1 Pb at 2.40 Å. The shortest Al–Al distance is 2.89 Å, Pb–Al 3.31 Å and Pb–Pb 3.73 Å.", "Formation energy: −2.269 eV per atom, from fcc Pb (space group Fm-3m), fcc Al (space group Fm-3m), α-rhombohedral B (space group R-3m) and O₂ molecules.", "Magnetism: no moments survive from a start with parallel spins.", "Band gap (revPBE+D3): 2.87 eV, indirect, from Γ to a point near k = (0, 0.25, 0.25). The least direct gap is 2.99 eV, at a point near k = (0, 0.08, 0). Spin–orbit coupling, which is left out, may narrow this gap. In our tests on 186 insulators with lead, pooled over methods from PBE and r²SCAN to hybrids and G₀W₀, it took 0.3 eV off the gap in the median, and up to 1.4. Here k is in the reciprocal axes of the conventional cell."]}, "run_times": {"this_calculation": ["revPBE+D3 single point, 2 runs (28 atoms): 13 s (120 k-points) and 28 s (36 k-points, spin-polarised) on 4 vCPUs (AMD EPYC).", "revPBE+D3 relaxation (28 atoms, 36 k-points, 8 steps): 35 s on 4 vCPUs (AMD EPYC).", "revPBE+D3 single point with band energies (28 atoms, 36 k-points, bands at 56 k-points): 6 s on 16 vCPUs (AMD EPYC).", "revPBE+D3 single point with band energies, 2 runs (28 atoms, 36 k-points): 8 s (bands at 6 k-points) and 18 s (bands at 15 k-points) on 4 vCPUs (AMD EPYC).", "s-dftd3, D3 dispersion energies at several volumes (28 atoms): 1 s on 4 vCPUs (AMD EPYC).", "Together these used 8.5 vCPU-minutes."]}}